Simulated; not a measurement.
{"material": "amorphous SiO₂/largely crystalline HfO₂ with an oxide layer of 75% Bi and 25% La", "family": "dipole layers between amorphous silica and largely crystalline hafnia", "design": {"dopant": "La", "codopant": "Bi", "share": 75}, "added_cations_1e14_per_cm2": {"Bi": 5.44, "La": 1.81}, "method": "Learned potentials made this structure. NEP89 quenched the two films, and PET-MAD relaxed them, and then, with every mass set to 25 u, melted the middle of the stack at 5000 K, held it at 3200 K for 4.5 ps, cooled it to 1400 K in 9 ps and then to 100 K, and relaxed it. r²SCAN at 500 eV (PAW, Γ point, dipole correction) then relaxed it for up to 12 steps, towards 0.12 eV/Å. Atoms tagged 0 stayed where the potentials put them, and those tagged 2 moved as one body. The undoped stacks' and crystalline oxides' values were calculated beforehand in the DFT code, with the same PAW files. A threshold shift is the vacuum step of a blank, which is the same stack with a layer of HfO₂, less this stack's.", "check_against_measurements": "This method missed its check: for six elements, differences between mean shifts were 0.32 V off, where 0.25 was allowed and predicting no change gives 0.44. That supports a large change's direction, and not its size. The other quantities are unchecked. No measured shift was compared for Bi.", "limits": "There is no silicon channel, gate metal or fixed charge, and the layer was put at the interface by hand. The potentials have no explicit long-range electrostatics. PET-MAD's energies favour large dipoles more than r²SCAN's do, so it probably exaggerates differences between layers. The slab's free faces can set its gap. The melt's height is fixed by an assumed volume for each oxide, which the added thickness mostly repeats.", "note": "This is one small glass. Its step scatters from glass to glass by 0.6 to 1.2 V, depending on the layer, so only the mean of many is a prediction. A state's shares are as the DFT code divides it among the atoms, and another division would give other shares.", "zero_of_the_shifts": "The blank only adds HfO₂ to HfO₂, which should shift nothing, yet its vacuum step lies 0.26 ± 0.05 V from that of the stack with no layer, for an unknown cause. So the zero of these shifts is unsure by about that much, and those from the blank were mostly more negative than the measured ones.", "threshold_shift_of_all_cells_V": {"mean": -0.705, "standard_error": 0.06, "cells": 126, "mean_from_the_stack_with_no_layer": -0.448}, "r2SCAN": {"vacuum_step_hafnia_less_silica_eV": -1.651, "slab_gap_eV": 3.557, "highest_filled_state_shares": {"O": 0.92, "Si": 0.01, "Hf": 0.03, "Bi": 0.02, "La": 0.02}, "lowest_empty_state_shares": {"O": 0.45, "Si": 0.03, "Hf": 0.01, "Bi": 0.47, "La": 0.04}, "threshold_shift_V": 0.735, "largest_force_left_eV_per_angstrom": 0.096, "dopants": {"Bi": {"effective_coordination_number": 3.57, "oxygen_bond_angstrom": 2.18, "share_of_its_oxygens_on_Si": 0.6, "share_of_its_oxygens_on_Hf": 0.45}, "La": {"effective_coordination_number": 4.35, "oxygen_bond_angstrom": 2.357, "share_of_its_oxygens_on_Si": 0.5, "share_of_its_oxygens_on_Hf": 0.75}}, "Si_O_Si_bridges": 38, "oxygens_on_one_Si": 20, "O_O_bonds": 0}, "structure_from_the_learned_potentials": {"cell_angstrom": [10.5, 10.5, 30.0], "elements": "O O O O O O O O O O Si O O Si O Si O Si Si Si O O Si O Si Si O O O O O O O O O Si Si Si Si O O O O Si Si Si Si O O O O O O Si O Si Si Si O Si Si O O O Si O O O O O O O O O Hf O O Hf O O O O Hf Hf O Hf Hf O O O O O O O Hf Hf Hf O O O Hf O O O O Hf O O O O O Hf Hf O O O O Hf O O O Hf Hf O O Hf Hf O O O Hf O Hf O O Hf Hf O Hf O Hf O O O Bi O O Bi O La La Bi O O Bi O O Bi Bi O O O O O", "tags": "11111101011001100110110011000111111010000000110010101101010001010100000021221212222211112112111112211221111222121222221121212211222221111121221111111111111111111111", "positions_angstrom": [[1.942, 2.459, 11.468], [4.124, 6.72, 13.094], [9.361, 10.187, 10.919], [1.36, 0.192, 10.199], [0.075, 4.554, 10.648], [9.956, 2.203, 10.93], [4.453, 9.65, 6.87], [8.658, 0.819, 16.402], [8.537, 1.467, 6.421], [8.812, 6.516, 11.098], [4.858, 5.593, 12.171], [7.376, 3.233, 5.108], [0.946, 4.693, 7.11], [3.679, 6.766, 14.696], [5.854, 0.303, 10.782], [6.876, 3.673, 9.031], [5.668, 2.308, 6.633], [6.141, 7.909, 16.337], [1.902, 0.791, 11.645], [7.638, 4.477, 6.149], [7.785, 4.442, 10.129], [6.974, 2.114, 9.456], [7.037, 1.801, 5.893], [3.736, 7.984, 8.929], [9.661, 0.939, 11.944], [10.381, 10.264, 9.637], [4.227, 7.091, 6.522], [0.634, 2.072, 6.701], [2.06, 8.692, 7.003], [3.249, 0.23, 17.142], [4.497, 4.083, 12.566], [4.355, 5.875, 10.64], [7.628, 8.278, 12.739], [8.523, 1.365, 12.992], [5.546, 1.752, 17.321], [10.15, 5.696, 7.133], [4.019, 1.603, 16.682], [1.544, 3.213, 7.439], [5.978, 0.838, 9.28], [6.539, 0.26, 5.516], [0.088, 8.867, 8.835], [5.784, 6.479, 8.498], [7.687, 3.846, 7.647], [4.573, 2.698, 7.759], [7.827, 6.695, 12.386], [4.867, 7.091, 9.689], [0.469, 8.68, 7.253], [9.09, 5.178, 6.008], [5.678, 8.079, 10.657], [5.279, 3.87, 8.673], [0.602, 0.558, 12.654], [10.352, 9.984, 6.478], [8.541, 3.548, 16.329], [9.515, 2.192, 16.45], [9.738, 0.863, 8.608], [0.776, 3.069, 10.487], [5.798, 6.813, 6.891], [9.194, 5.289, 10.121], [4.536, 1.378, 8.715], [9.944, 0.983, 7.007], [3.575, 8.362, 7.34], [6.481, 5.811, 12.315], [6.461, 5.6, 6.062], [3.278, 0.159, 12.131], [6.073, 9.755, 6.733], [7.631, 8.248, 15.609], [9.519, 5.755, 8.627], [6.605, 8.215, 6.581], [3.15, 3.108, 7.098], [6.627, 10.364, 8.148], [1.504, 2.949, 9.027], [10.481, 7.232, 6.736], [4.65, 1.399, 23.075], [6.676, 3.137, 14.599], [1.147, 8.12, 24.464], [1.145, 9.374, 22.881], [6.22, 9.283, 17.192], [6.396, 5.535, 23.364], [6.481, 0.08, 21.195], [1.15, 6.648, 23.077], [6.396, 4.16, 24.834], [8.143, 9.376, 22.881], [9.897, 5.537, 23.364], [4.649, 2.868, 24.466], [6.378, 5.364, 21.213], [4.78, 4.046, 20.836], [10.182, 1.28, 19.555], [1.317, 5.004, 19.074], [8.146, 6.651, 23.074], [4.699, 10.46, 19.328], [8.271, 0.232, 19.157], [1.15, 4.122, 22.884], [9.865, 5.308, 21.137], [8.043, 8.133, 18.91], [0.975, 4.029, 20.761], [1.224, 9.075, 20.773], [2.943, 6.468, 19.443], [2.899, 1.721, 24.892], [2.896, 4.162, 24.843], [1.376, 7.821, 19.146], [6.183, 1.402, 19.61], [9.892, 1.722, 24.892], [2.899, 6.972, 24.892], [6.449, 8.054, 20.887], [4.888, 7.736, 15.334], [8.014, 4.035, 20.648], [7.937, 5.41, 19.174], [6.396, 9.412, 24.84], [8.147, 1.404, 23.066], [4.647, 6.65, 23.073], [4.74, 5.215, 19.207], [9.894, 0.286, 23.365], [4.616, 9.074, 20.774], [6.396, 6.969, 24.891], [9.897, 6.972, 24.89], [4.653, 9.375, 22.879], [4.644, 4.123, 22.883], [2.896, 0.286, 23.364], [2.888, 5.008, 21.172], [9.662, 2.848, 20.658], [1.146, 1.398, 23.081], [6.313, 6.69, 19.315], [4.648, 8.12, 24.464], [9.947, 0.04, 21.22], [2.897, 9.413, 24.833], [8.147, 2.87, 24.46], [2.932, 1.029, 19.184], [6.458, 2.781, 21.131], [8.147, 4.128, 22.878], [6.402, 1.719, 24.889], [8.146, 8.12, 24.465], [9.895, 4.163, 24.836], [6.399, 0.283, 23.364], [2.866, 10.484, 21.138], [4.534, 7.766, 19.192], [8.142, 9.253, 20.724], [8.252, 9.569, 17.31], [3.929, 2.052, 15.138], [1.147, 2.872, 24.468], [1.524, 2.235, 20.082], [2.898, 5.534, 23.369], [9.892, 9.413, 24.837], [3.086, 2.625, 17.603], [4.338, 2.357, 19.917], [5.201, 9.429, 12.142], [6.325, 6.596, 17.252], [3.645, 5.244, 15.229], [5.142, 2.322, 13.416], [10.4, 2.236, 17.787], [2.095, 4.473, 16.639], [1.92, 8.657, 16.901], [6.547, 3.762, 17.01], [2.297, 7.57, 14.908], [2.714, 6.495, 17.447], [8.733, 3.361, 13.89], [1.158, 10.375, 19.095], [10.006, 8.696, 16.804], [9.829, 6.689, 19.139], [9.209, 8.217, 14.271], [9.858, 8.06, 20.806], [2.904, 7.886, 21.102], [7.376, 2.908, 18.851], [8.745, 6.223, 13.697], [10.371, 2.539, 15.102]]}, "structure_after_r2SCAN": {"cell_angstrom": [10.5, 10.5, 30.0], "elements": "O O O O O O O O O O Si O O Si O Si O Si Si Si O O Si O Si Si O O O O O O O O O Si Si Si Si O O O O Si Si Si Si O O O O O O Si O Si Si Si O Si Si O O O Si O O O O O O O O O Hf O O Hf O O O O Hf Hf O Hf Hf O O O O O O O Hf Hf Hf O O O Hf O O O O Hf O O O O O Hf Hf O O O O Hf O O O Hf Hf O O Hf Hf O O O Hf O Hf O O Hf Hf O Hf O Hf O O O Bi O O Bi O La La Bi O O Bi O O Bi Bi O O O O O", "tags": "11111101011001100110110011000111111010000000110010101101010001010100000021221212222211112112111112211221111222121222221121212211222221111121221111111111111111111111", "positions_angstrom": [[1.934, 2.471, 11.474], [4.091, 7.002, 13.026], [9.372, 10.181, 10.912], [1.362, 0.193, 10.216], [0.062, 4.562, 10.658], [9.954, 2.212, 10.924], [4.453, 9.65, 6.87], [8.528, 1.207, 16.304], [8.537, 1.467, 6.421], [8.791, 6.515, 11.124], [4.797, 5.767, 12.203], [7.376, 3.233, 5.108], [0.946, 4.693, 7.11], [3.578, 7.149, 14.609], [5.855, 0.329, 10.786], [6.876, 3.673, 9.031], [5.668, 2.308, 6.633], [5.994, 8.34, 16.216], [1.901, 0.8, 11.662], [7.638, 4.477, 6.149], [7.773, 4.451, 10.136], [6.98, 2.115, 9.444], [7.037, 1.801, 5.893], [3.736, 7.984, 8.929], [9.651, 0.944, 11.921], [10.391, 10.264, 9.634], [4.227, 7.091, 6.522], [0.634, 2.072, 6.701], [2.06, 8.692, 7.003], [3.095, 0.651, 17.068], [4.335, 4.328, 12.706], [4.339, 5.942, 10.651], [7.568, 8.401, 12.643], [8.476, 1.35, 12.935], [5.411, 2.166, 17.229], [10.15, 5.696, 7.133], [3.884, 2.0, 16.588], [1.544, 3.213, 7.439], [5.978, 0.838, 9.28], [6.539, 0.26, 5.516], [0.088, 8.867, 8.835], [5.784, 6.479, 8.498], [7.687, 3.846, 7.647], [4.573, 2.698, 7.759], [7.792, 6.799, 12.385], [4.882, 7.123, 9.683], [0.469, 8.68, 7.253], [9.09, 5.178, 6.008], [5.71, 8.118, 10.623], [5.279, 3.87, 8.673], [0.583, 0.573, 12.657], [10.352, 9.984, 6.478], [8.456, 3.917, 16.146], [9.409, 2.567, 16.297], [9.738, 0.863, 8.608], [0.773, 3.081, 10.485], [5.798, 6.813, 6.891], [9.184, 5.302, 10.129], [4.536, 1.378, 8.715], [9.944, 0.983, 7.007], [3.575, 8.362, 7.34], [6.434, 5.914, 12.357], [6.461, 5.6, 6.062], [3.276, 0.199, 12.18], [6.073, 9.755, 6.733], [7.478, 8.639, 15.476], [9.519, 5.755, 8.627], [6.605, 8.215, 6.581], [3.15, 3.108, 7.098], [6.627, 10.364, 8.148], [1.504, 2.949, 9.027], [10.481, 7.232, 6.736], [4.5, 1.919, 22.966], [6.6, 3.2, 14.465], [0.998, 8.64, 24.355], [0.995, 9.894, 22.772], [6.072, 9.731, 17.046], [6.246, 6.055, 23.255], [6.349, 0.596, 21.085], [1.0, 7.168, 22.967], [6.246, 4.68, 24.725], [7.994, 9.896, 22.772], [9.747, 6.057, 23.255], [4.499, 3.388, 24.357], [6.214, 5.873, 21.099], [4.617, 4.545, 20.727], [10.015, 1.767, 19.42], [1.199, 5.472, 18.973], [7.997, 7.171, 22.965], [4.551, 10.949, 19.237], [8.147, 0.682, 19.027], [1.001, 4.642, 22.775], [9.725, 5.809, 21.032], [7.896, 8.602, 18.807], [0.824, 4.518, 20.66], [1.06, 9.581, 20.669], [2.791, 6.976, 19.356], [2.749, 2.241, 24.783], [2.747, 4.682, 24.733], [1.22, 8.315, 19.048], [6.024, 1.905, 19.499], [9.743, 2.242, 24.782], [2.749, 7.492, 24.783], [6.302, 8.559, 20.777], [4.751, 8.188, 15.199], [7.866, 4.536, 20.534], [7.795, 5.908, 19.076], [6.247, 9.932, 24.73], [7.998, 1.924, 22.956], [4.498, 7.17, 22.964], [4.568, 5.703, 19.104], [9.745, 0.806, 23.256], [4.468, 9.567, 20.674], [6.246, 7.489, 24.782], [9.747, 7.492, 24.781], [4.504, 9.895, 22.77], [4.495, 4.643, 22.774], [2.747, 0.806, 23.255], [2.734, 5.523, 21.076], [9.508, 3.357, 20.499], [0.996, 1.918, 22.972], [6.148, 7.164, 19.215], [4.499, 8.64, 24.355], [9.799, 0.554, 21.111], [2.748, 9.933, 24.724], [7.997, 3.39, 24.351], [2.772, 1.517, 19.097], [6.307, 3.296, 21.003], [7.998, 4.648, 22.769], [6.252, 2.239, 24.78], [7.997, 8.64, 24.356], [9.746, 4.683, 24.726], [6.25, 0.803, 23.254], [2.709, 10.993, 21.036], [4.383, 8.26, 19.098], [7.993, 9.753, 20.615], [8.09, 9.976, 17.18], [3.808, 2.397, 15.037], [0.997, 3.392, 24.359], [1.359, 2.729, 19.972], [2.748, 6.054, 23.26], [9.742, 9.933, 24.727], [2.965, 3.054, 17.478], [4.178, 2.851, 19.822], [5.268, 9.436, 12.152], [6.153, 7.048, 17.156], [3.591, 5.663, 15.23], [4.976, 2.48, 13.305], [10.312, 2.657, 17.62], [1.973, 4.943, 16.569], [1.736, 9.112, 16.734], [6.457, 4.12, 16.791], [2.172, 7.924, 14.77], [2.555, 6.997, 17.354], [8.589, 3.417, 13.643], [0.996, 10.862, 18.994], [9.829, 9.039, 16.654], [9.683, 7.173, 19.01], [9.132, 8.459, 14.213], [9.703, 8.559, 20.694], [2.745, 8.393, 21.009], [7.241, 3.379, 18.704], [8.685, 6.425, 13.736], [10.234, 2.764, 14.904]]}, "run_times": ["melt and quench of 2 cells with the learned potential PET-MAD, 64 runs (164 atoms): 2,636 to 8,797 s each on 4 vCPUs (AMD EPYC, Intel Xeon).", "r²SCAN relaxation, 127 runs (164 atoms): 116 to 1,249 s each on 16 vCPUs (AMD EPYC, Intel Xeon).", "HSE06 single point, 4 runs (164 atoms): 659 to 1,110 s each on 16 vCPUs (Intel Xeon)."]}